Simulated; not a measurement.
{"formula": "K3Tl3CoO8", "space_group": "R-3m", "property": "band gap", "method": {"name": "HSE06, without phonons or spin–orbit coupling, but for the values that name the coupling", "program": "dft", "known_error": "In our tests on 44 magnetic insulators of 3d metals, HSE06 missed the measured gap, mostly an edge of absorption, by 0.7 eV on average, and was usually too wide."}, "notes": ["The least direct gap is taken within one spin.", "HSE06 can hold up moments and open a false gap in a compound that is really a metal, as many with one d electron or a mixed valence are.", "That is with the moments along c, and is only an estimate, since a magnet's band edges may be other states in the two methods.", "Coordinates of k are in the reciprocal axes of the conventional cell.", "The remaining notes are on the crystal's structure and ground state.", "r²SCAN can choose the wrong magnetic order, or give one to a crystal that really has none."], "caution": "The crystal's structure or ground state is in some doubt; see the notes after the results.", "structure": {"cell": {"a": 6.611, "c": 18.528}, "sites": [["K", "9d", 0.5, 0, 0.5], ["Tl", "9e", 0.5, 0, 0], ["Co", "3a", 0, 0, 0], ["O", "6c", 0, 0, 0.2678], ["O", "18h", 0.141, 0.859, 0.0566]], "relaxed_in": "r²SCAN", "starting_structure": "a calculated one from the Alexandria database"}, "values": {"band_gap_eV": 1.78, "gap_type": "between opposite spins", "valence_top_at": "zone-boundary point k = (0, 0, 1.5)", "conduction_bottom_at": "Γ", "least_direct_gap_eV": 1.94, "least_direct_gap_at": "Γ", "band_gap_with_spin_orbit_eV": 1.76}, "ground_state": {"method": "r²SCAN", "program": "dft", "energy_above_hull_meV_per_atom": 71, "band_gap_eV": 0.35, "band_gap_with_spin_orbit_eV": 0.33, "magnetic_order": "ferromagnetic", "kind_of_order_is_decided_in_this_method": false}, "notes_on_the_results": {"notes": ["The valence top is in the majority spin, and the conduction bottom in the other.", "The gap with spin–orbit coupling is HSE06's, less the 0.02 eV that the coupling takes from the gap in r²SCAN on this structure.", "The coupling changes the ground state's gap by at most a third, and on average narrows its direct gaps by under a third of the least one, so the bands are taken not to be inverted by it.", "The remaining notes are on the crystal's structure and ground state.", "The magnetic order is undecided, since the lowest states are too close to rank with confidence.", "The gap depends on the order: in r²SCAN and on the same k-points, another state, with opposed spins and no net moment, has a gap that is 0.13 eV wider."]}, "run_times": {"this_property": ["HSE06 single point with band energies (15 atoms, 50 k-points, bands at 2 k-points, spin-polarised): 74 s on 16 vCPUs (Intel Xeon)."]}}